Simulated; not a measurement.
{"formula": "SrLa2Al2O7", "space_group": "I4/mmm", "property": "dielectric response", "method": {"name": "r²SCAN perturbation theory, at 0 K", "program": "dft", "known_error": "In our tests against measurements, in r²SCAN, electronic permittivities of main-group and closed-shell compounds were typically 4% too high (65 crystals), and static ones from 20 to 40 were 16% off (20, mostly measured at room temperature)."}, "notes": ["The indices and the reflectance, at normal incidence, hold well below the gap and above the vibrations, and the polarisability is by Clausius and Mossotti's relation.", "Tensors have x along a and y in the plane of a and b, and a Born tensor is that of the atom at its site's listed position, with a row for each direction of the field. An element's sites are numbered in the structure's order.", "The listed frequencies are harmonic, at Γ and transverse, with each degenerate set given once. Stability away from Γ wasn't calculated.", "The remaining notes are on the crystal's structure and ground state.", "The gap in r²SCAN is typically 20 to 30% too narrow, by our tests."], "values": {"static_permittivity": 22.0, "electronic_permittivity": 4.06, "ionic_permittivity": 18.0, "refractive_index": 2.01, "principal_refractive_indices": [2.014, 2.014, 2.015], "birefringence": 0.0, "reflectance_below_the_gap": 0.113, "electronic_polarisability_Å3_per_formula_unit": 17.5, "static_permittivity_tensor": [[20.0, 0, 0], [0, 20.0, 0], [0, 0, 26.1]], "electronic_permittivity_tensor": [[4.06, 0, 0], [0, 4.06, 0], [0, 0, 4.06]], "born_charges_e": [{"site": "Sr", "mean": 2.79, "tensor": [[2.6, 0, 0], [0, 2.6, 0], [0, 0, 3.17]]}, {"site": "La", "mean": 3.91, "tensor": [[4.0, 0, 0], [0, 4.0, 0], [0, 0, 3.74]]}, {"site": "Al", "mean": 3.06, "tensor": [[2.97, 0, 0], [0, 2.97, 0], [0, 0, 3.24]]}, {"site": "O1", "mean": -2.34, "tensor": [[-1.96, 0, 0], [0, -1.96, 0], [0, 0, -3.11]]}, {"site": "O2", "mean": -2.51, "tensor": [[-2.49, 0, 0], [0, -2.49, 0], [0, 0, -2.54]]}, {"site": "O3", "mean": -2.34, "tensor": [[-2.43, 0, 0], [0, -2.36, 0], [0, 0, -2.24]]}], "infrared_active_frequencies_cm-1": [116, 137, 192, 216, 263, 311, 346, 436, 561, 655, 759], "permittivity_that_each_adds": [0.1, 4.04, 8.32, 0.44, 0.02, 2.75, 0.01, 1.94, 0.04, 0.21, 0.09], "other_optical_frequencies_cm-1": [96, 181, 212, 300, 314, 330, 343, 395, 431, 633, 653], "highest_polar_longitudinal_frequency_cm-1": 807}, "measured": ["Measured on SrLa2Al2O7 (alloy, I4/mmm): static permittivity 18.8 (microwave dielectric measurement)."], "structure": {"cell": {"a": 3.751, "c": 20.582}, "sites": [["Sr", "2a", 0, 0, 0], ["La", "4e", 0, 0, 0.1801], ["Al", "4e", 0, 0, 0.4107], ["O", "2b", 0, 0, 0.5], ["O", "4e", 0, 0, 0.2992], ["O", "8g", 0, 0.5, 0.099]], "relaxed_in": "r²SCAN", "starting_structure": "a calculated one from the Materials Project"}, "ground_state": {"method": "r²SCAN", "program": "dft", "energy_above_hull_meV_per_atom": 8, "magnetic_order": "none"}, "notes_on_the_results": {"notes": ["Of the 18.0 that the ions add to the mean permittivity, 8.32 comes from the vibration at 192 cm⁻¹ (kinetic energy 63% O, 15% La and 13% Sr), 4.04 from that at 137 cm⁻¹ (60% Sr, 20% O and 13% La) and 2.75 from that at 311 cm⁻¹ (54% O, 19% La, 16% Al and 10% Sr). The polar vibrations' mean frequency, weighted by what each adds and taken over inverse squares, is 191 cm⁻¹.", "The lowest optical vibration's kinetic energy is 90% La, and the highest one's 88% O and 11% Al.", "The structure's symmetry forbids piezoelectricity."]}, "run_times": {"this_property": ["r²SCAN DFPT Γ-point phonons, permittivity and Born charges with their ground state (12 atoms, 72 k-points, further k-points of its own for the field's response): 82 s on 4 vCPUs (Intel Xeon Platinum 8124M)."]}}